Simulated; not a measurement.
{"layers_of": "Cp", "formula": "C5H5", "series": "Only the coverage changes.", "abbreviations": {"Cp": "cyclopentadienyl, C5H5"}, "face": "CoSi₂(110)", "about": "Part of a network of reactions for the thermal atomic layer deposition of CoSi2 on itself. The slab was cut from the crystal at rev-vdW-DF2's lattice (a = 5.349 Å), and is 7.6 Å thick, with its lowest 60% of atoms held and Co and Si outermost. In rev-vdW-DF2 its surface energy is 16% above that of the lowest face that was tried, (111), at chemical potentials midway between those of the film's equilibria with its two neighbouring solids. In rev-vdW-DF2's tests of this slab with Cl, CO and an adatom, a finer k-mesh than the energies' moved an energy of adsorption by up to 0.03 eV (1.8%), a wider cell (where the site was the same) by 0.02 eV (1.3%), and more held layers by 0.03 eV (1.8%), where the percentages are of those energies' mean size.", "method": "Plane-wave PAW DFT in our DFT code. rev-vdW-DF2 made the structures and vibrations, from starts that learned potentials proposed, and r²SCAN+rVV10, optB88-vdW and RPBE are single points on those structures. optB88-vdW is close kin to rev-vdW-DF2, so their agreement shows little. RPBE has no dispersion, so it binds large fragments too weakly, to the slab and to each other. A star marks what is adsorbed. Energies are electronic, with no zero-point energy unless they say so. PET-MAD ran with D3 dispersion. The slab is Co40Si80, with its lowest 72 atoms held, in a cell of 1.62 nm² by 25 Å, with a dipole correction. Its k-mesh is 2×2 shifted for structures and 2×2 shifted for energies, which are extrapolated from a Gaussian smearing of 0.2 eV. Each energy had a search for lower electronic states. rev-vdW-DF2's also tested for a magnet, and the other methods have spin only where it found one. Each layer is the lowest that was found with every copy whole and touching the slab, and with no atom of the slab over about 1.8 Å from its site. It has to repeat with the cell, so an order that doesn't fit is missed. Copies may not come within bonding distance, of about 1.25 single bonds, except by metal, Si or B atoms, or as bare P. Nothing here tests a layer against breaking up, or against a compound of the film. The cell holds only a few copies, and some counts can't pack evenly in it. So where the binding jumps, and by how much, depends on the cell as well as on the ligand. ", "known_errors": ["Against 9 binding energies of H, O and small molecules on Ru, Rh and Ir, derived from measurements, the mean absolute error was 0.33 eV (29% of the mean size) in rev-vdW-DF2, 0.49 (43%) in r²SCAN+rVV10, 0.33 (29%) in optB88-vdW and 0.29 (25%) in RPBE. In rev-vdW-DF2, all of them were too strong. RPBE's error is mostly that of NH₃ and two alkanes, which it binds too weakly or not at all. In rev-vdW-DF2, 7 differences between them of over 0.2 eV (0.61 on average) were 25% off, and 100% had the right sign. So rev-vdW-DF2 missed our pass mark (0.2 eV and 25%, with differences under 50% off and 85% right in sign). Trends between faces are barely tested. No measured case had a halogen, a precursor or a large ligand, or was on Mo or a compound.", "Against the 7 densest layers seen in vacuum on Ru and Rh, the mean absolute error was 0.10 of a layer (17% of the mean size) in rev-vdW-DF2, 0.14 (23%) in r²SCAN+rVV10, 0.10 (17%) in optB88-vdW and 0.08 (14%) in RPBE. Ours end where one more molecule binds by under 30 kT, partly at assumed temperatures, and Cl's and Br's were 56% and 31% too dense in rev-vdW-DF2, though slow sticking may limit the measured ones. Against 2 measured falls of binding with coverage on Ru, the mean absolute error was 0.18 eV (41% of the mean size) in rev-vdW-DF2, 0.15 (34%) in r²SCAN+rVV10, 0.18 (40%) in optB88-vdW and 0.07 (16%) in RPBE. So rev-vdW-DF2 met our pass mark (20% in the layers, and 0.2 eV and 50% in the falls). No measured case was of a large ligand, or on Mo or a compound.", "For 42 random fragments and faces, a search twice as long from another seed differed by 0.010 eV a copy on average over 216 counts (4% of their mean change with coverage), and 0.24 at worst, where no atom of the slab had moved by over 0.8 Å. Where one had, it was 0.037 eV a copy on average over 69 counts (11% of their mean change with coverage), and 0.23 at worst.", "In 54 random cases with no spin in the narrower cells, VASP's r²SCAN+rVV10 gave the changes in a copy's mean energy with coverage within 0.011 eV of this program's on average (2.4% of their mean size), and 0.05 eV at worst."], "search": "At each count the learned potential PET-MAD began 64 to 112 relaxations, of ordered and random arrangements and of changes to the lowest. Another learned potential also ranked the lowest, with short anneals. DFT relaxed up to 5 of each count, and a lower one may exist.", "reaction": "5 CH4(g) → (Cp)* + 7.5 H2(g)", "how_to_read": "A further copy's energy is the mean for those added since the row before. Structures have z from the clean slab's highest atom, and leave out H. Distances between copies leave out H.", "clean_face_in_rev-vdW-DF2": {"sides_Å": [[13.1, 0.0], [-4.37, 12.35]], "repeats_of_its_smallest_cell": 8, "work_function_eV": 5.1, "highest_atoms_Å": "Co 7.64 6.18 -1.94; Co 1.09 6.18 -1.94; Co 5.46 3.09 -1.93; Co 9.83 0.00 -1.94; Co -1.09 3.09 -1.93; Co 3.28 0.00 -1.93; Co 3.28 9.26 -1.94; Co -3.28 9.26 -1.93; Si 9.84 6.94 -1.88; Si 3.29 6.94 -1.88; Si 7.66 3.85 -1.88; Si 12.02 0.76 -1.88; Si 1.10 3.85 -1.88; Si 5.47 0.76 -1.88; Si 5.47 10.03 -1.88; Si -1.08 10.03 -1.88; Si 7.63 8.50 -1.88; Si 1.08 8.50 -1.88; Si 5.45 5.41 -1.88; Si 9.81 2.32 -1.88; Si -1.10 5.41 -1.88; Si 3.26 2.33 -1.88; Si 3.26 11.59 -1.88; Si -3.29 11.59 -1.88; Co 6.55 9.26 0.00; Co 0.00 9.26 0.00; Co 4.37 6.18 0.00; Co 8.74 3.09 0.00; Co -2.18 6.18 0.00; Co 2.18 3.09 0.00; Co 6.55 0.00 0.00; Co 0.00 0.00 0.00; Si 6.56 6.94 -0.04; Si 0.01 6.94 -0.04; Si 4.38 3.86 -0.04; Si 8.75 0.76 -0.04; Si 10.93 3.85 -0.04; Si 2.19 0.77 -0.05; Si 2.20 10.03 -0.04; Si 8.75 10.03 -0.04; Si 8.72 5.41 -0.04; Si 2.17 5.42 -0.04; Si 6.54 2.32 -0.04; Si 6.54 11.59 -0.04; Si -0.01 2.32 -0.04; Si 0.00 11.58 -0.05; Si 4.35 8.50 -0.04; Si -2.20 8.50 -0.04"}, "layers": [{"copies": 1, "per_nm²": 0.6, "each_further_copy_eV": {"rev-vdW-DF2": 5.06, "r²SCAN+rVV10": 5.53, "optB88-vdW": 5.13, "RPBE": 6.87, "range": "1.81 eV, 32% of their mean size (0.47 eV without RPBE)", "signs": "agree"}, "in_rev-vdW-DF2": {"copies_by_their_bonds": {"C to 1 Co; C to 1 Co and 1 Si; C to 1 Si (×3)": 1}, "bonds_to_the_slab_Å": {"C–Co": "2.03 to 2.26", "C–Si": "1.94 to 2.12"}, "mean_bader_charge_e": -2.03, "work_function_eV": 4.61, "largest_move_of_a_slab_atom_Å": 0.52, "structure_Å": "C 8.00 5.47 1.70; C 8.17 3.99 1.86; C 6.90 3.31 1.56; C 5.77 4.36 1.48; C 6.50 5.77 1.53"}}, {"copies": 2, "per_nm²": 1.2, "each_further_copy_eV": {"rev-vdW-DF2": 4.7, "r²SCAN+rVV10": 5.23, "optB88-vdW": 4.68, "RPBE": 6.37, "range": "1.69 eV, 32% of their mean size (0.55 eV without RPBE)", "signs": "agree"}, "mean_of_all_copies_eV": {"rev-vdW-DF2": 4.88, "r²SCAN+rVV10": 5.38, "optB88-vdW": 4.91, "RPBE": 6.62}, "in_rev-vdW-DF2": {"copies_by_their_bonds": {"C to 1 Co; C to 1 Si (×4)": 1, "C to 1 Co; C to 1 Co and 1 Si; C to 1 Si (×3)": 1}, "bonds_to_the_slab_Å": {"C–Co": "2.03 to 2.23", "C–Si": "1.93 to 2.21"}, "to_the_nearest_other_copy_Å": "3.48", "mean_bader_charge_e": -2.18, "work_function_eV": 4.23, "largest_move_of_a_slab_atom_Å": 0.66, "structure_Å": "C -1.39 4.00 1.63; C -1.35 5.52 1.62; C 0.08 6.01 1.73; C 0.99 4.78 1.60; C 0.06 3.49 1.56; C 8.11 5.53 1.65; C 8.24 4.03 1.81; C 6.95 3.39 1.59; C 5.85 4.47 1.52; C 6.61 5.87 1.54"}}, {"copies": 3, "per_nm²": 1.9, "each_further_copy_eV": {"rev-vdW-DF2": 4.93, "r²SCAN+rVV10": 5.16, "optB88-vdW": 5.22, "RPBE": 6.82, "range": "1.89 eV, 34% of their mean size (0.29 eV without RPBE)", "signs": "agree"}, "mean_of_all_copies_eV": {"rev-vdW-DF2": 4.9, "r²SCAN+rVV10": 5.31, "optB88-vdW": 5.01, "RPBE": 6.69}, "in_rev-vdW-DF2": {"copies_by_their_bonds": {"C to 1 Co; C to 1 Co and 1 Si; C to 1 Si (×3)": 2, "C to 1 Co (×2); C to 1 Co and 1 Si (×2); C to 1 Si": 1}, "bonds_to_the_slab_Å": {"C–Co": "2.02 to 2.21", "C–Si": "1.93 to 2.18"}, "to_the_nearest_other_copy_Å": "3.39 to 3.82", "mean_bader_charge_e": -1.79, "work_function_eV": 3.78, "largest_move_of_a_slab_atom_Å": 0.58, "structure_Å": "C -1.51 3.73 1.71; C -1.68 5.23 1.84; C -0.40 5.89 1.60; C 0.73 4.83 1.56; C 0.00 3.43 1.57; C 7.36 11.99 1.75; C 6.47 10.72 1.77; C 7.35 9.58 1.96; C 8.77 10.07 1.93; C 8.73 11.57 1.98; C 8.06 5.57 1.70; C 8.23 4.07 1.84; C 6.95 3.40 1.60; C 5.83 4.46 1.55; C 6.56 5.86 1.56"}}, {"copies": 4, "per_nm²": 2.5, "each_further_copy_eV": {"rev-vdW-DF2": 5.43, "r²SCAN+rVV10": 5.92, "optB88-vdW": 5.51, "RPBE": 7.13, "range": "1.70 eV, 28% of their mean size (0.49 eV without RPBE)", "signs": "agree"}, "mean_of_all_copies_eV": {"rev-vdW-DF2": 5.03, "r²SCAN+rVV10": 5.46, "optB88-vdW": 5.14, "RPBE": 6.8}, "in_rev-vdW-DF2": {"copies_by_their_bonds": {"C to 1 Co; C to 1 Co and 1 Si; C to 1 Si (×3)": 2, "C to 1 Co; C to 1 Co and 1 Si (×2)": 1, "C to 1 Co (×2); C to 1 Co and 1 Si (×2); C to 1 Si": 1}, "bonds_to_the_slab_Å": {"C–Co": "2.02 to 2.32", "C–Si": "1.93 to 2.17"}, "to_the_nearest_other_copy_Å": "3.37 to 3.99", "mean_bader_charge_e": -1.56, "work_function_eV": 3.6, "largest_move_of_a_slab_atom_Å": 0.57, "structure_Å": "C 8.07 5.58 1.70; C 8.24 4.08 1.84; C 6.97 3.41 1.59; C 5.84 4.47 1.55; C 6.56 5.87 1.56; C 0.60 12.06 1.80; C -0.36 10.86 1.73; C 0.37 9.73 2.30; C 1.63 10.21 2.78; C 1.79 11.56 2.47; C -1.51 3.73 1.71; C -1.68 5.22 1.85; C -0.40 5.89 1.61; C 0.72 4.83 1.57; C 0.00 3.43 1.57; C 7.34 12.00 1.74; C 6.45 10.73 1.76; C 7.32 9.59 1.96; C 8.74 10.08 1.92; C 8.71 11.58 1.98"}}, {"copies": 5, "per_nm²": 3.1, "mean_of_all_copies_eV": {"rev-vdW-DF2": 5.21, "r²SCAN+rVV10": 5.67, "optB88-vdW": 5.29, "RPBE": 7.13}, "in_rev-vdW-DF2": {"copies_by_their_bonds": {"C to 1 Co and 1 Si (×2); C to 1 Si (×3)": 2, "C to 1 Co; C to 1 Co and 1 Si (×2); C to 1 Si (×2)": 1, "C to 1 Co; C to 1 Co and 1 Si; C to 1 Si": 1, "C to 1 Co (×2); C to 1 Co and 1 Si; C to 1 Si (×2)": 1}, "bonds_to_the_slab_Å": {"C–Co": "2.01 to 2.26", "C–Si": "1.90 to 2.43"}, "to_the_nearest_other_copy_Å": "3.05 to 3.18", "mean_bader_charge_e": -1.65, "work_function_eV": 3.55, "largest_move_of_a_slab_atom_Å": 0.85, "structure_Å": "C 0.40 6.42 1.78; C 0.69 7.89 1.93; C 2.05 8.13 1.70; C 2.83 6.86 1.53; C 1.77 5.75 1.68; C 4.81 9.61 1.54; C 3.70 10.70 1.55; C 4.44 12.07 1.57; C 5.94 11.75 1.68; C 6.10 10.25 1.80; C -3.73 9.82 1.70; C -2.23 9.53 1.60; C -1.50 10.90 1.58; C -2.62 11.98 1.55; C -3.91 11.32 1.81; C 11.32 3.90 1.88; C 10.46 2.71 1.66; C 9.21 2.97 2.29; C 9.30 4.25 2.94; C 10.54 4.80 2.71; C 4.68 3.52 1.71; C 3.67 2.37 1.55; C 4.51 1.12 1.72; C 5.85 1.43 1.99; C 6.06 2.92 1.86"}}, {"copies": 6, "per_nm²": 3.7, "mean_of_all_copies_eV": {"rev-vdW-DF2": 5.46, "r²SCAN+rVV10": 5.99, "optB88-vdW": 5.49, "RPBE": 7.32}, "in_rev-vdW-DF2": {"copies_by_their_bonds": {"C to 1 Co; C to 1 Co and 1 Si; C to 1 Si": 3, "C to 1 Co; C to 1 Si (×4)": 2, "C to 1 Co; C to 1 Si": 1}, "bonds_to_the_slab_Å": {"C–Co": "2.06 to 2.36", "C–Si": "1.93 to 2.33"}, "to_the_nearest_other_copy_Å": "3.11 to 3.33", "mean_bader_charge_e": -1.24, "work_function_eV": 3.85, "largest_move_of_a_slab_atom_Å": 0.63, "structure_Å": "C -0.20 3.27 1.72; C 1.21 3.78 1.54; C 1.25 5.28 1.70; C -0.20 5.76 1.52; C -1.12 4.48 1.53; C 8.34 11.37 3.27; C 9.24 12.07 2.39; C 9.93 11.10 1.61; C 9.33 9.76 1.94; C 8.40 10.02 3.02; C 3.32 1.32 1.46; C 4.26 0.12 1.57; C 5.68 0.62 1.53; C 5.68 2.13 1.58; C 4.24 2.61 1.46; C 2.05 10.37 3.07; C 0.74 9.98 3.30; C 0.39 8.93 2.40; C 1.54 8.61 1.61; C 2.58 9.63 1.95; C 6.72 6.89 2.04; C 5.89 5.68 1.70; C 4.57 5.90 2.23; C 4.60 7.16 2.94; C 5.83 7.74 2.82; C 10.05 0.62 2.68; C 10.61 1.62 3.44; C 9.89 2.83 3.23; C 8.90 2.62 2.28; C 8.92 1.16 1.93"}}, {"copies": 8, "per_nm²": 4.9, "each_further_copy_eV": {"rev-vdW-DF2": 6.74, "r²SCAN+rVV10": 7.27, "optB88-vdW": 6.75, "RPBE": 8.65, "range": "1.91 eV, 26% of their mean size (0.53 eV without RPBE)", "signs": "agree"}, "mean_of_all_copies_eV": {"rev-vdW-DF2": 5.78, "r²SCAN+rVV10": 6.31, "optB88-vdW": 5.81, "RPBE": 7.66}, "in_rev-vdW-DF2": {"copies_by_their_bonds": {"C to 1 Co": 4, "C to 1 Co and 1 Si (×2); C to 1 Si (×3)": 2, "C to 1 Co and 1 Si (×3); C to 1 Si (×2)": 1, "C to 1 Co; C to 1 Si (×4)": 1}, "bonds_to_the_slab_Å": {"C–Co": "1.99 to 2.35", "C–Si": "1.93 to 2.43"}, "to_the_nearest_other_copy_Å": "2.90 to 3.17", "mean_bader_charge_e": -1.25, "work_function_eV": 4.55, "largest_move_of_a_slab_atom_Å": 0.3, "structure_Å": "C -1.71 7.41 3.18; C -2.18 6.24 2.45; C -3.10 5.59 3.38; C -3.22 6.35 4.52; C -2.36 7.49 4.40; C -2.22 9.93 1.39; C -3.54 10.72 1.41; C -3.24 12.11 1.69; C -1.78 12.35 1.60; C -1.08 11.01 1.44; C 2.49 6.59 1.51; C 1.06 7.14 1.53; C 1.14 8.65 1.53; C 2.60 9.05 1.54; C 3.44 7.78 1.53; C 6.60 3.48 1.46; C 5.18 4.04 1.58; C 5.26 5.54 1.72; C 6.70 5.96 1.58; C 7.57 4.71 1.44; C 0.46 12.51 3.95; C 1.47 11.54 4.27; C 2.47 11.63 3.34; C 2.13 12.64 2.34; C 0.87 13.20 2.83; C 7.75 8.76 2.95; C 6.51 8.99 2.18; C 5.81 10.03 2.94; C 6.56 10.40 4.02; C 7.76 9.60 4.03; C 10.67 2.80 1.48; C 11.81 1.77 1.39; C 11.12 0.35 1.45; C 9.63 0.61 1.68; C 9.43 2.08 1.78; C 0.95 2.64 4.20; C 0.04 3.63 3.67; C 0.59 4.13 2.51; C 1.86 3.46 2.23; C 2.03 2.54 3.35"}}], "denser_layers": "With 9 copies PET-MAD's relaxations left no such layer: two copies came within bonding distance (25 starts); a copy rose out of contact with the slab (7 starts). DFT didn't try that count. So the last row is where the search ended, and a real layer may saturate before or after it.", "whether_the_methods_agree_on_further_copies": {"margin_eV": 0.05, "on_each_member's_sign": {"agree": 5, "disagree": 0}, "on_each_pair's_order": {"agree": 8, "disagree": 2}}, "doubts": ["Some of these results are doubtful; see the notes after them."], "notes_on_the_results": {"doubts": ["With 5 in the cell, atoms of the slab move by up to 0.8 Å, which the listed structures don't show. So those energies include a lifting of atoms or a rebuilding of the face, which wasn't searched for itself. They can lie several eV a cell above the lowest, so no further copy's energy is listed between such a row and the next."]}, "run_times": ["a search for a fragment's layers with the learned potential PET-MAD (220 atoms): 6,098 s on 16 vCPUs (AMD EPYC).", "anneals by molecular dynamics, and relaxations with a learned potential, and not DFT, 7 runs (130 to 200 atoms): 104 to 151 s each on one shared H100.", "relaxations with a learned potential, and not DFT, 7 runs (130 to 200 atoms): 2 to 3 s each on one shared H100.", "rev-vdW-DF2 relaxation of a slab in our DFT code, 31 runs (120 to 200 atoms): 55 to 1,971 s each on 16 vCPUs (AMD EPYC, Intel Xeon).", "rev-vdW-DF2 single point on a slab in our DFT code, with a search for lower electronic states, 9 runs (120 to 200 atoms): 35 to 1,112 s each on 16 vCPUs (AMD EPYC, Intel Xeon).", "r²SCAN+rVV10 single point on a slab in our DFT code, with a search for lower electronic states, 8 runs (120 to 200 atoms): 192 to 522 s each on 16 vCPUs (AMD EPYC, Intel Xeon).", "optB88-vdW single point on a slab in our DFT code, with a search for lower electronic states, 8 runs (120 to 200 atoms): 44 to 155 s each on 16 vCPUs (AMD EPYC, Intel Xeon).", "RPBE single point on a slab in our DFT code, with a search for lower electronic states, 8 runs (120 to 200 atoms): 30 to 92 s each on 16 vCPUs (AMD EPYC, Intel Xeon)."]}